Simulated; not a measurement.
{"formula": "NiAl", "space_group": "Pm-3m", "property": "surface energy and work function", "of": {"face": "(1 1 1)", "terminations": ["Al, with Ni at 0.83 Å beneath it as cut", "Ni, with Al at 0.83 Å beneath it as cut"]}, "method": {"name": "r²SCAN on a slab", "program": "dft", "known_error": "In our r²SCAN tests, work functions were 0.2 eV too low on average and up to 0.7 (37 faces of 16 crystals), and five elements' mean surface energies within 21% of measurement; compounds' are untested."}, "notes": ["The slab has no spin, so any moment that Ni would take up at the face is left out.", "The surface stress is rough: in our test on one face of a metal, it went from 0.8 to 1.9 N/m with the mesh and the thickness.", "The cut breaks 42.3 Ni–Al (2.48 Å), 21.1 Al–Al (2.86 Å) and 21.1 Ni–Ni (2.86 Å) bonds per nm², for the two new faces together.", "The slab's two sides differ, so its energy and stress are their means, and any pair of numbers is in the order of the terminations.", "The slab is bare and stoichiometric. A learned potential (PET-OMat) chose its cut and starting positions, from which r²SCAN relaxed it, with its middle held. A reconstruction may have been missed, and no other thickness was tried."], "caution": "The crystal's structure or ground state is in some doubt; see the notes after the results.", "structure": {"cell": {"a": 2.863}, "sites": [["Ni", "1a", 0, 0, 0], ["Al", "1b", 0.5, 0.5, 0.5]], "relaxed_in": "r²SCAN", "starting_structure": "a measured one from the Crystallography Open Database", "slab": {"atoms": 18, "thickness_A": 14.9, "surface_cell": {"a": 4.05, "b": 4.05, "gamma": 60.0}}}, "values": {"mean_surface_energy_J_per_m2": 2.25, "work_function_eV": [4.38, 4.45], "mean_tensile_surface_stress_averaged_over_directions_N_per_m": 2.3, "outer_atoms_move_out_from_slab_middle_A": [{"Al": -0.06}, {"Ni": -0.25}]}, "measured": ["The measured work function is 4.81 eV, of the clean (110) face, by photoemission, on a single crystal (Hanbicki et al., arXiv:cond-mat/0205623, 2002).", "A measured value depends on the face, and on how clean and flat the surface was.", "Measured on NiAl (CsCl structure (B2), Pm-3m): work function 4.81 eV ((110) face, photoemission low-energy cutoff).", "Measured on NiAl (Pm-3m): work function 4.8 eV (single crystal, (110) face)."], "ground_state": {"method": "r²SCAN", "program": "dft", "energy_above_hull_meV_per_atom": 0, "magnetic_order": "none"}, "notes_on_the_results": {"notes": ["Another cut of this face gives 2.12 J/m².", "The remaining notes are on the crystal's structure and ground state.", "Learned potentials relaxed some other structures of this formula and put them higher, and DFT didn't calculate them, so one may still be lower."]}, "run_times": {"this_property": ["The learned potential PET-OMat, screening and relaxations of candidate slabs, 3 runs (at most 112 atoms): from 18 s (1 face) to 41 s (7 faces) on 16 vCPUs (AMD EPYC), summing to 90 s.", "r²SCAN relaxation in a fixed cell, 5 runs (cell with vacuum, 4 steps): from 41 s (20 atoms, 91 k-points) to 2.4 min (16 atoms, 117 k-points) on 16 vCPUs (Intel Xeon), summing to 9.4 min.", "r²SCAN relaxation in a fixed cell (10 atoms, 169 k-points, cell with vacuum, 4 steps): 2.7 min on 4 vCPUs (Intel Xeon).", "r²SCAN single point, 5 runs (cell with vacuum): from 21 s (20 atoms, 190 k-points) to 2.5 min (36 atoms, 112 k-points) on 16 vCPUs (Intel Xeon), summing to 5.3 min.", "r²SCAN single point, 6 runs: from 14 s (2 atoms, 8,303 k-points) to 62 s (2 atoms, 8,778 k-points) on 4 vCPUs (Intel Xeon), summing to 4.0 min.", "Together these used 4.8 vCPU-hours.", "These runs were for 6 cuts of its faces together."]}}